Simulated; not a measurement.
{"formula": "Ag2UO2(SeO3)2", "space_group": "P2_1/c", "property": "electric field gradients and quadrupole couplings", "method": {"name": "r²SCAN", "program": "dft", "known_error": "In our tests on 74 crystals, 83 quadrupole couplings of various elements lay typically 10% from the measured ones, and within 25% four times in five, though small ones can be far off."}, "notes": ["The gradients are for atoms at rest. Vzz is the tensor's principal value of largest size. A coupling is the size of eQVzz/h, for the isotope's tabulated quadrupole moment Q (Stone, IAEA, INDC(NDS)-0833, 2021). A site's number counts its element's sites in the structure's order. The gradients are calculated with harder PAW data than usual, which can change the gradients at elements other than U by about a tenth.", "Spin–orbit coupling is left out, which can move the gradients at and beside U. In our tests it moved some heavy elements' by next to nothing, and Bi's in Bi₂Se₃ by over half.", "The remaining notes are on the crystal's structure and ground state.", "Where empty 5f levels set the gap, that in r²SCAN can be far narrower than a hybrid functional's, and we haven't tested it against measurement.", "With spin–orbit coupling a gap in r²SCAN is usually too narrow, so it needn't be nearer the real one than the gap without."], "caution": "Some of these results are doubtful; see the notes after them.", "structure": {"cell": {"a": 5.833, "b": 6.584, "c": 21.608, "beta": 99.77}, "sites": [["Ag", "4e", 0.2396, 0.1151, 0.3389], ["Ag", "4e", 0.2594, 0.5947, 0.0438], ["U", "4e", 0.2285, 0.0757, 0.1448], ["Se", "4e", 0.2439, 0.1557, 0.9756], ["Se", "4e", 0.2945, 0.5487, 0.2237], ["O", "4e", 0.0378, 0.6401, 0.5639], ["O", "4e", 0.0393, 0.6753, 0.3382], ["O", "4e", 0.1932, 0.2554, 0.5462], ["O", "4e", 0.1527, 0.7345, 0.6952], ["O", "4e", 0.3273, 0.1213, 0.4474], ["O", "4e", 0.3484, 0.0655, 0.6568], ["O", "4e", 0.424, 0.1306, 0.25], ["O", "4e", 0.4979, 0.5293, 0.63]], "relaxed_in": "r²SCAN", "starting_structure": "a measured one from the Crystallography Open Database"}, "values": {"sites": {"Ag1": {"Vzz_1e21_V_per_m2": 11.4, "asymmetry": 0.67}, "Ag2": {"Vzz_1e21_V_per_m2": -7.62, "asymmetry": 0.91}, "U": {"Vzz_1e21_V_per_m2": 93.6, "asymmetry": 0.15, "Vzz_axis": "towards a neighbouring O"}, "Se1": {"Vzz_1e21_V_per_m2": -33.8, "asymmetry": 0.13}, "Se2": {"Vzz_1e21_V_per_m2": -34.2, "asymmetry": 0.12}, "O1": {"Vzz_1e21_V_per_m2": 12.9, "asymmetry": 0.38, "isotope": "17O", "quadrupole_coupling_size_MHz": 7.96, "highest_NQR_line_MHz": 2.32}, "O2": {"Vzz_1e21_V_per_m2": 0.83, "asymmetry": 0.64, "isotope": "17O", "quadrupole_coupling_size_MHz": 0.513, "highest_NQR_line_MHz": 0.144}, "O3": {"Vzz_1e21_V_per_m2": 13.1, "asymmetry": 0.25, "isotope": "17O", "quadrupole_coupling_size_MHz": 8.08, "highest_NQR_line_MHz": 2.4}, "O4": {"Vzz_1e21_V_per_m2": 12.8, "asymmetry": 0.43, "isotope": "17O", "quadrupole_coupling_size_MHz": 7.92, "highest_NQR_line_MHz": 2.3}, "O5": {"Vzz_1e21_V_per_m2": 12.9, "asymmetry": 0.22, "isotope": "17O", "quadrupole_coupling_size_MHz": 7.98, "highest_NQR_line_MHz": 2.37}, "O6": {"Vzz_1e21_V_per_m2": 13.2, "asymmetry": 0.26, "isotope": "17O", "quadrupole_coupling_size_MHz": 8.15, "highest_NQR_line_MHz": 2.41}, "O7": {"Vzz_1e21_V_per_m2": 12.9, "asymmetry": 0.28, "isotope": "17O", "quadrupole_coupling_size_MHz": 7.97, "highest_NQR_line_MHz": 2.35}, "O8": {"Vzz_1e21_V_per_m2": 0.89, "asymmetry": 0.61, "isotope": "17O", "quadrupole_coupling_size_MHz": 0.55, "highest_NQR_line_MHz": 0.155}}}, "ground_state": {"method": "r²SCAN", "program": "dft", "energy_above_hull_meV_per_atom": 0, "magnetic_order": "none"}, "notes_on_the_results": {"notes": ["Among the atoms of U, Vzz lies along 2 different directions.", "Where the asymmetry is near 1, Vzz's sign and axis say little.", "The remaining notes are on the crystal's structure and ground state.", "The ground state's band edges weren't searched for again with spin–orbit coupling, so its gap with that may be too wide."]}, "run_times": {"this_property": ["r²SCAN single point with electric field gradients (52 atoms, 60 k-points, 800 eV cutoff): 2.2 min on 16 vCPUs (AMD EPYC)."]}}